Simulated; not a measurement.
{"film": "amorphous Ga–Zn oxide (Ga:Zn = 5:1)", "defect": "an oxygen vacancy", "series": "Oxygen vacancies in amorphous Ga–Zn oxide (Ga:Zn = 5:1), from site to site", "method": "Plane-wave PAW DFT in our DFT code, at the one k-point (¼, ¼, ¼) and at the film's own fixed lattice. r²SCAN found the structures, with the middle of a smooth cutoff at 330 eV in the searches and then at 540 eV. HSE06, DD-PBE0 and HISS are single points at those structures, at 510 eV. DD-PBE0 has 1/ε∞ = 0.309 of exact exchange, by the film's calculated ε∞, and HISS is a double range-separated hybrid. An even number of electrons was relaxed without spin, and then tested for a lower magnetic state in r²SCAN, but in the hybrids only at saddles with a narrow gap. \"HSE06, relaxed\" is no single point, but has each structure converged again in HSE06. At each charge DFT relaxed starting structures about the site, and for a full shell that stayed there a learned potential proposed more. The lowest form at the site was taken, which needn't be the lowest in the cell. Where hops were searched, it then settled, step by step, into any lower minimum that it reaches with its electrons kept, either over less than 0.2 eV or, if that minimum is no hop away, by a way no higher than its lowest hop. Values are for the settled form unless they say otherwise. A vacancy lies at that O site of the perfect film which is left over when all O are matched to those by the least movement, so it can move while trapped electrons stay on some of the same metals. An ionised one often settles at another site, and its main level then includes that move. Annealing, which wasn't done, would let an ionised one find lower sites and the glass close up further about it, and so raise its levels. A formation energy has the Fermi level at the conduction edge, counts O from ½O₂ and H from ½H₂ at rest, and has Kumagai and Oba's correction for a charge's images. A level (q/q′) is the Fermi level at which those charges tie. Levels are counted from the same method's conduction edge in the perfect cell, with its atoms at rest, so a negative one is in the gap and a positive one in the band. That edge is at Γ, from a 2×2×2 mesh. Electrons that spread over more than a quarter of the atoms are the band's, and give no value. Atoms' shares and charges, lengths and harmonic wavenumbers are r²SCAN's. A free energy adds the ideal gas and three modes for each atom that comes or goes, and no other change in the film's vibrations or edges. To see whether the glass itself had relaxed, each full shell's form was undone, with any missing O put back in the best of up to 25 holes. A form one hop away wasn't, and may include such a gain. It's the end of one of the lowest few hops, and others may end lower. In, Ga and Zn count as bonded to O within 2.65, 2.35 and 2.5 Å, and to H within 2.45, 2.2 and 2.25. A bond to O is broken or made if it passes that by 0.15 Å on both sides. Coordinates are in Å from the O, the vacant site, the H or the middle of two H.", "film's_making": "The film is modelled by 8 cubic, periodic and stoichiometric cells of 174 atoms, with no surface and no hydrogen of their own. A learned potential cooled each from a melt, at 10 K/ps from 1,900 to 700 K, at no pressure. r²SCAN relaxed the cells to zero pressure, though a cube keeps a shear stress of about 1 GPa, and aged them: it put a vacancy (neutral, and +2) or a proton at each O, or a hydride beside each metal atom, relaxed, undid that and relaxed again, and kept any form that was over 0.04 eV lower with no O–O or metal–metal bond. A wider search can still find lower ones. A sputtered or ALD film isn't made so, and its structure may differ.", "known_errors": "At 34 sites r²SCAN's search was repeated with twice the effort and another seed. Of their 60 forms, 49 kept their energy within 0.05 eV. Seven came out lower, by up to 0.4 eV (about 30% of r²SCAN's gap), and four higher, by up to 0.75. Forms in five compositions were relaxed again in cells eight times as large, in r²SCAN at the lower cutoff and with no new search. Some bare vacancies then gave their electrons to the band, and fell by 0.4 to 1.5 eV (30% of r²SCAN's gap or more), so the small cell can hold forms that a film wouldn't. They were all three neutral ones whose filled level lay within 0.3 eV of the conduction edge, three of 13 from there to 0.7, and seven of nine at +1 within 0.6, but none of 13 deeper forms. With electrons kept at the defect, 39 levels moved by 0.05 eV (root mean square; 4% of that gap), and 81 formation energies by 0.06, but 20 others, in which more than five atoms move over 0.5 Å, by 0.18 (15%). At the same structures, 16 r²SCAN levels differed in VASP by 0.04 eV, and 40 formation energies by 0.07 (root mean squares; 3 and 5% of the gap). From each method's conduction edge, 29 levels lay on average 0.57 eV higher in r²SCAN than in the RPA with G₀W₀'s edge, and 0.40 higher in HSE06 (19 and 14% of G₀W₀'s gap). DD-PBE0's and HISS's differed from the RPA's by 2 and 5% of it (root mean squares), though their gaps are 17% wider. Where the ionised vacancy barely stays at its site, how far it settles depends on the search. ", "lab_check": "We found no measured thermodynamic level or formation energy of this defect in an amorphous film, so those and their trends with composition are unchecked. In crystalline ZnO, each method makes the vacancy deep, with no stable +1 charge, as is observed. Its filled level's depth there was 32% (1.0 eV) less than its absorption peak's energy in HSE06, which misses our bar of 0.8 eV, and 9 to 11% less in DD-PBE0 and HISS. With no bar set, 53 neutral vacancies' filled levels in amorphous InGaZnO₄ were compared with the mean optical depths of states in two sorts of transistor, which were put down to vacancies only by comparison with DFT. On average HSE06's were 17 and 31% too shallow, DD-PBE0's 36 and 13% too deep, and HISS's within 15%. HSE06's gap of amorphous InGaZnO₄ is 21% under measured ones, and DD-PBE0's and HISS's are 8 to 9% over.", "cell": {"atoms": "Ga60 Zn12 O102", "side_Å": 12.86, "film's_density_g/cm³": 5.2}, "site": "cell 7, site 72 (Ga3), an O that was chosen at random, apart from its cell's others", "that_O_in_the_perfect_film": {"its_metals_(and_how_many_O_each_has)": "Ga at 1.83 Å (4 O), Ga at 1.86 Å (4 O), Ga at 1.98 Å (5 O)", "Bader_charge_e": -1.34, "electron's_potential_energy_over_the_mean_at_O_eV": 0.26, "atoms_within_3.5_Å_xyz": "O 0.00 0.00 0.00; Ga 1.82 0.09 -0.11; Ga -1.15 0.94 -1.13; Ga -0.70 -1.67 0.79; O 0.18 -2.49 -0.64; O -1.74 1.89 0.39; O -2.46 -0.98 0.73; O -0.41 -1.01 2.57; O 2.34 -0.48 1.58; Ga -0.58 2.12 1.84; O 2.27 1.82 -0.53; O -0.23 2.10 -2.22; O 2.59 -1.07 -1.26; O 1.05 1.62 2.44; O -2.33 -0.09 -2.09; O 0.38 -0.80 -3.08; Ga 1.17 -0.15 3.12; Ga -2.97 0.70 1.38"}, "cell's_gap_eV": {"r²SCAN": 2.26, "HSE06": 3.5, "DD-PBE0": 4.81, "HISS": 4.45, "HSE06, relaxed": 3.53}, "calculated_static_permittivity_in_the_correction": 11.0, "charges": [{"charge": "+2", "starting_structures": "29, of which 3 went to another place or bonding", "film's_change": {"furthest_move": "O by 1.26 Å", "move_over_0.5_Å": "12 O and 5 Ga", "bonds_broken": "6 Ga–O and 3 Zn–O", "bonds_made": "6 Ga–O and 3 Zn–O"}, "atoms_within_3.5_Å_xyz": "Ga 1.58 -0.35 -0.20; O 0.31 -1.90 -0.09; O -1.21 1.47 0.32; Ga -0.99 -1.80 1.17; O 1.91 1.49 -0.51; O 2.12 -0.42 1.58; Ga -1.72 1.51 -1.46; O -0.68 -0.63 2.60; O -2.50 -0.97 0.67; Ga -0.47 2.47 1.71; Ga -2.73 0.77 1.40; O 2.61 -1.26 -1.35; O -2.34 -0.04 -2.19; O 0.58 -0.62 -3.15; O -0.33 2.27 -2.35; Ga 1.04 0.00 3.11; O 1.00 1.82 2.56; Ga 1.18 2.84 -1.53", "formation_energy_eV": {"r²SCAN": 4.25, "HSE06": 4.62, "DD-PBE0": 5.8, "HISS": 5.65, "HSE06, relaxed": 4.68}, "of_which_the_images'_correction_in_r²SCAN_eV": 0.43}, {"charge": "+1", "starting_structures": "5, of which 1 gave electrons to the conduction band", "trapped_electrons": {"of_the_highest_filled_level": "Ga with 3 O has 37% (and gains 0.51 e)"}, "film's_change": {"furthest_move": "Ga by 0.65 Å", "move_over_0.5_Å": "1 Ga", "bonds_broken": "1 Ga–O", "bonds_made": "1 Ga–O"}, "trapped_electrons'_Kohn–Sham_level_eV": {"r²SCAN": -0.49, "HSE06": -0.98, "DD-PBE0": -2.06, "HISS": -1.49, "HSE06, relaxed": -1.07}, "formation_energy_eV": {"r²SCAN": 4.51, "HSE06": 4.6, "DD-PBE0": 5.2, "HISS": 5.22, "HSE06, relaxed": 4.62}, "of_which_the_images'_correction_in_r²SCAN_eV": 0.13}, {"charge": "0", "starting_structures": "33, of which 2 gave electrons to the conduction band", "trapped_electrons": {"of_the_highest_filled_level": "Ga with 3 O has 21% (and gains 0.60 e), Ga with 3 O has 20% (and gains 0.60 e)", "closest_of_those_metals": "Ga–Ga at 2.49 Å, against 3.25 in the perfect film"}, "film's_change": {"furthest_move": "Ga by 0.47 Å", "bonds_broken": "1 Ga–O"}, "atoms_within_3.5_Å_xyz": "Ga -0.76 0.67 -1.12; Ga 1.50 0.05 -0.29; O -1.53 1.64 0.37; Ga -0.88 -1.95 0.99; O 0.12 -2.38 -0.45; O 2.19 -0.47 1.43; O -2.46 -1.05 0.73; O -0.46 -1.01 2.56; Ga -0.58 2.14 1.86; O 2.24 1.78 -0.59; O -2.20 -0.09 -2.07; O 2.56 -1.06 -1.34; O -0.27 2.12 -2.25; O 1.04 1.63 2.46; Ga 1.15 -0.16 3.05; Ga -2.92 0.66 1.33; O 0.42 -0.83 -3.18", "trapped_electrons'_Kohn–Sham_level_eV": {"r²SCAN": -1.28, "HSE06": -2.02, "DD-PBE0": -3.17, "HISS": -2.66, "HSE06, relaxed": -2.04}, "formation_energy_eV": {"r²SCAN": 3.89, "HSE06": 3.68, "DD-PBE0": 3.79, "HISS": 4.06, "HSE06, relaxed": 3.67}, "a_lower_form_one_hop_away": {"hop": "the vacancy moves", "barrier_in_r²SCAN_eV": 1.55, "formation_energy_eV": {"r²SCAN": 3.44, "HSE06": 3.22, "DD-PBE0": 3.29, "HISS": 3.49, "HSE06, relaxed": 3.22}}}], "level_(+2/0)_from_the_conduction_edge_eV": {"r²SCAN": -0.18, "HSE06": -0.47, "DD-PBE0": -1.01, "HISS": -0.8, "HSE06, relaxed": -0.5}, "that_level_with_the_lower_forms_one_hop_away_eV": {"r²SCAN": -0.41, "HSE06": -0.7, "DD-PBE0": -1.25, "HISS": -1.08, "HSE06, relaxed": -0.73}, "stable_charge_at_the_conduction_edge,_before_any_hop": {"r²SCAN": "0", "HSE06": "0", "DD-PBE0": "0", "HISS": "0", "HSE06, relaxed": "0"}, "those_methods_agree_on_it": true, "levels_with_every_charge_at_the_chosen_site_eV": {"(+2/+1)": {"r²SCAN": 0.27, "HSE06": -0.02, "DD-PBE0": -0.6, "HISS": -0.43, "HSE06, relaxed": -0.06}, "(+1/0)": {"r²SCAN": -0.62, "HSE06": -0.92, "DD-PBE0": -1.42, "HISS": -1.16, "HSE06, relaxed": -0.95}}, "correlation_energy_U_there,_the_second_electron's_level_less_the_first's_eV": {"r²SCAN": -0.89, "HSE06": -0.9, "DD-PBE0": -0.82, "HISS": -0.73, "HSE06, relaxed": -0.89}, "repeats": [{"method": "Exact exchange with RPA correlation in our DFT code, on r²SCAN's orbitals, with a screening cutoff of 200 eV and at the same k-point and structures. The program warns of so coarse a mesh, but in one InGaZnO₄ cell a 2×2×2 one moved a level and two barriers by under 0.01 eV (about 1% of a barrier). The gap and the edge are G₀W₀'s, on r²SCAN, with a 2×2×2 mesh and a screening cutoff of 100 eV, and the images' correction is r²SCAN's.", "cell's_gap_eV": 4.3, "level_(+2/0)_from_the_conduction_edge_eV": -0.93}], "notes": ["At charge +2, it settled further once its search was pooled with another in this cell.", "At charge +2, the film doesn't go back once the defect is undone, but in r²SCAN stays 0.39 eV over where it began.", "At charge +1, in r²SCAN, the highest filled level lies over the conduction edge or within 0.6 eV of it, so in a larger cell the band may take its electrons."], "note_on_the_runs": "A run of rough relaxations has up to four, with the time of all and the steps of the longest.", "run_times": ["rough r²SCAN relaxations of a search, in our DFT code, 45 runs (173 to 174 atoms): 52 to 2,672 s each on 4 vCPUs (AMD EPYC, AMD EPYC 9755, Intel Xeon).", "relaxations with a learned potential, and not DFT, 2 runs (173 atoms): 4 to 5 s each on one shared H100.", "r²SCAN relaxation and single point, in our DFT code, 5 runs (173 to 174 atoms): 159 to 776 s each on 8 vCPUs (AMD EPYC, AMD EPYC 9755, Intel Xeon).", "single points in HSE06, DD-PBE0, HISS, with the search for lower states, in our DFT code, 4 runs (173 to 174 atoms): 36 to 107 s each on one H100.", "HSE06 relaxation and single point, in our DFT code, 4 runs (173 to 174 atoms): 21 to 44 s each on one H100.", "the molecule O₂ in each method, in our DFT code (2 atoms): 44 s on one H200.", "r²SCAN force constants by finite differences, in our DFT code (174 atoms): 181 s on 8 vCPUs (AMD EPYC).", "single point with r²SCAN, then GW, in our DFT code (174 atoms): 53 s on one H100.", "single point with r²SCAN, then the RPA, in our DFT code, 2 runs (173 atoms): 91 to 94 s each on one H100.", "single points in r²SCAN, HSE06, DD-PBE0, HISS, with the search for lower states, in our DFT code (174 atoms): 127 s on one H100.", "single points in HSE06, with the search for lower states, in our DFT code (174 atoms): 41 s on one H100."]}